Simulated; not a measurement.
{"formula": "Ca2La3Ni2", "space_group": "C2/m", "property": "optical response and colour of a metal", "method": {"name": "r²SCAN", "program": "dft", "known_error": "In our tests on 21 metals, its reflectance near 633 nm missed the measured one by 4 percentage points in the median, but by 19 to 28 in copper, TiN and AuAl₂, and in an earlier test by 38 in VN."}, "notes": ["The spectrum is that of independent particles, without local fields or spin–orbit coupling. The free electrons' damping isn't calculated, but taken as 0.1 eV. The transitions between bands are smeared by 0.1 eV, and their lifetimes, which would smooth peaks and dips, are left out.", "A reflectance is a flat surface's at normal incidence, and the colour is that of its mirror reflection in daylight. They and ε are means over polarisations. The film is free-standing and has that mean ε, and the sunlight is AM1.5G. The sphere is far smaller than the wavelength, and a value for a range is a mean over photon energy. The dip is the lowest clear local minimum from 390 to 750 nm, and its place is only rough.", "r²SCAN misplaces the f levels of La, so the transitions from or to them are unreliable.", "The lowest plasmon is taken as the first energy at which ε₁ rises through zero with an ε₂ under 2, or under 5 if that zero is sharp. The strongest peak of energy loss can lie far higher. Over 8 eV ε₁ often grazes zero, so the plasmon can be many eV wide, and another zero could have counted. Its energy hasn't been tested against measurement."], "structure": {"cell": {"a": 13.239, "b": 3.842, "c": 9.551, "beta": 120.48}, "sites": [["Ca", "4i", 0.3229, 0, 0.1946], ["La", "2a", 0, 0, 0], ["La", "4i", 0.1214, 0, 0.4348], ["Ni", "4i", 0.3336, 0, 0.7448]], "relaxed_in": "r²SCAN", "starting_structure": "a calculated one from the Alexandria database"}, "values": {"unscreened_plasma_energy_of_free_electrons_eV": 2.22, "least_unscreened_plasma_energy_over_polarisations_eV": 1.74, "polarisation_of_plasmon_and_onset": "in the direction in which the crystal conducts best", "lowest_plasmon_eV": 10.44, "interband_onset_eV": null, "reflectance_percent": {"450 nm": 54, "550 nm": 56, "633 nm": 58, "650 nm": 59}, "permittivity_at_633_nm": {"ε1": -5.6, "ε2": 15}, "dip_in_reflectance": {"wavelength_nm": 400, "reflectance_percent": 46}, "interband_ε2": {"0.5 eV": 70, "0.75 eV": 55, "1 eV": 41, "1.25 eV": 30, "1.5 eV": 25, "2 eV": 15, "3 eV": 8.4, "5 eV": 4.2}, "plasmonic_quality_−ε1/ε2_at_633_nm": 0.37, "colour_CIELAB": {"L*": 80, "a*": 0, "b*": 2, "C*": 2}, "sunlight_absorbed_by_an_opaque_piece_percent": 39, "daylight_through_a_10_nm_film_percent": 30, "width_of_hyperbolic_range_eV": 0.0, "absorption_of_a_small_sphere_in_water_um2_per_um3": {"400 to 700 nm": 23, "700 to 1350 nm": 5.3}, "mean_interband_ε2_from_800_to_2500_nm": 42}, "ground_state": {"method": "r²SCAN", "program": "dft", "energy_above_hull_meV_per_atom": 42, "magnetic_order": "none"}, "notes_on_the_results": {"notes": ["The free electrons' plasma energy is 2.22 eV (2.8 along b, 2.0 perpendicular to the ab plane and 1.7 along a). The plasmon is given for light polarised in the direction in which the crystal conducts best. With the transitions between bands, the lowest plasmon lies at 10.44 eV, where that polarisation's ε₁ rises through zero and ε₂, with the free electrons' part, is 0.47.", "For light polarised in the direction in which the crystal conducts best, the ε₂ of the transitions between bands is already over 1 at 0.3 eV, the lowest energy that is looked at, so no onset is given. A clear window, in which it stays under 1 just above the plasmon, is looked for only where the plasmon lies under 5 eV.", "At 633 nm, depending on the polarisation, the reflectance runs from 56 to 60%, a contrast of 4 points.", "The absorption of a small sphere of it in water has no strong, clear peak between 0.5 and 5 eV, but rises to 118 μm² per μm³ by 5 eV. The sphere's plasmon needs ε₁ near −3.5 and a small ε₂.", "From 0.3 eV, the lowest energy that is looked at, to 0.90 eV, ε₁ is negative for one polarisation and positive for another. But to count as hyperbolic it has to be larger in size than ε₂ in both, and no such range is 0.05 eV wide. Within that stretch it comes nearest at 0.30 eV, where ε is −29 + 117i along b and 27 + 106i at 13° from a."]}, "run_times": {"this_property": ["r²SCAN single point with independent-particle optics (7 atoms, 288 k-points, 159 bands, k·p interpolation between the k-points): 3.6 min on 4 vCPUs (AMD EPYC)."]}}